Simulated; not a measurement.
{"series": "O between two crystals of Mo-terminated Mo3Si(001)", "what_changes": "its amount", "about": "These values are gathered from the members' own records, and the series may have further members that aren't given here. A pair of members is compared in the methods that have both. The methods disagree on it if two put it in opposite orders, each by more than any stated margin, and it's otherwise too close to tell if one is within that margin. Signs are counted likewise. A percentage is null where the mean size is within the margin. Agreement between methods doesn't show that they're right.", "quantities": [{"quantity": "the specific resistance at 300 K, in fΩ m²", "methods_and_checks": ["Landauer transmission at zero bias between perfect leads, by plane-wave DFT, with every method on one structure. The value is 1/G − (1/G₁ + 1/G₂)/2, where G₁ and G₂ are the ballistic conductances of the two leads alone. A join with foreign atoms is in the lowest form that was found with the conductors' faces free to rearrange, and not as a process would leave it. Leads of one conductor are aligned or twinned, so their clean join has no ordinary grain boundary and little or no resistance, whereas two conductors' has its own. Its values can differ twofold between nearly tied forms, or between repeats. This method missed its lab check. On sharp joins of 27 pairs of elemental metals, the main method differed from the resistances measured in cold, mostly sputtered multilayers by a factor of 1.8 on average, with 16 too high, and several off by over threefold. A magnet counted by a quarter of the sum of its two spins' resistances. Without the 4 pairs that mix most in those samples the mean factor was 1.6. Where two pairs' measurements differ by over 75%, it ordered them rightly 83% of the time. Through a layer of h-BN it was many orders of magnitude under the one measurement, whose transferred sheet may not have been in clean contact. We found no usable measurement for a conducting liner, a residue or a compound's join."], "members": [{"member": "about 3 O atoms per nm²", "note": "It has 2.8 per nm². From the bottom up, the repeat's layers of atoms around the O are 3 Mo / 6 Mo + 3 Si / 3 Mo / 6 Mo + 3 Si + 1 O / 3 Mo + 1 O / 6 Mo + 3 Si / 3 Mo / 6 Mo + 3 Si, with 1.2, 1.3, 1.2, 1.3, 1.3, 1.2 and 1.3 Å between their mean heights. The plane there that the fewest bonds between the leads' atoms cross has 69% as many as in the lower crystal, counting a bond as fading from 2.81 to 3.14 Å. Other forms, in r²SCAN: 0.707 (0.04 J/m² higher) and 0.722 (0.05 J/m² higher).", "r²SCAN": 0.651, "PBEsol": 0.656, "LAK": 0.646}, {"member": "about 7.5 O atoms per nm²", "note": "It has 7.0 per nm². From the bottom up, the repeat's layers of atoms around the O are 6 Mo + 3 Si / 3 Mo / 6 Mo + 3 Si / 4 O + 3 Mo / 6 Mo + 3 Si + 1 O / 3 Mo / 6 Mo + 3 Si / 3 Mo, with 1.3, 1.1, 1.5, 1.5, 1.2, 1.3 and 1.2 Å between their mean heights. The plane there that the fewest bonds between the leads' atoms cross has 44% as many as in the lower crystal, counting a bond as fading from 2.81 to 3.14 Å. In r²SCAN, PBEsol and LAK: a crystal's potential in the slab strays from its bulk's by over 0.15 eV somewhere, so the slab may be too short. Other forms, in r²SCAN: 1.5 (0.02 J/m² higher) and 1.41 (0.02 J/m² higher).", "r²SCAN": 1.51, "PBEsol": 1.51, "LAK": 1.52}], "agreement": {"margin": 0.02, "all methods": {"on_each_member's_sign": {"agree": 2, "disagree": 0}, "on_each_pair's_order": {"agree": 1, "disagree": 0}}, "PBEsol against r²SCAN": {"on_each_member's_sign": {"agree": 2, "disagree": 0}, "on_each_pair's_order": {"agree": 1, "disagree": 0}, "mean_difference": 0.0025, "mean_absolute_difference_as_percent_of_the_mean_size": 0.2, "mean_absolute_difference_in_changes_between_members_as_percent_of_their_mean_size": 0.6}, "LAK against r²SCAN": {"on_each_member's_sign": {"agree": 2, "disagree": 0}, "on_each_pair's_order": {"agree": 1, "disagree": 0}, "mean_difference": 0.0025, "mean_absolute_difference_as_percent_of_the_mean_size": 0.7, "mean_absolute_difference_in_changes_between_members_as_percent_of_their_mean_size": 1.7}}}, {"quantity": "the least work of separation that was found, with the foreign atoms free to take either face, in J/m²", "methods_and_checks": ["Plane-wave DFT, at 0 K, with the other methods as single points. A join with foreign atoms is in the lowest form that was found with the conductors' faces free to rearrange, and not as a process would leave it. Leads of one conductor are aligned or twinned, so their clean join has no ordinary grain boundary and little or no resistance, whereas two conductors' has its own. Its values can differ twofold between nearly tied forms, or between repeats. The work of separation is the least that was found for a cut at the join, with the foreign atoms free to take any place on either face, so a fast crack may need more. The leads' atoms only relax after each such move, though that can rebuild a face. None comes from or goes to the bulk on parting, so the faces keep any vacancies of the join. Works of adhesion missed our lab check, on 12 similar pairs, nearly all with Cu. Clean cells at 0 K differed from the measurements, most of which were made hot, by 99% of their size on average (10 too high)."], "members": [{"member": "about 3 O atoms per nm²", "note": "It has 2.8 per nm². From the bottom up, the repeat's layers of atoms around the O are 3 Mo / 6 Mo + 3 Si / 3 Mo / 6 Mo + 3 Si + 1 O / 3 Mo + 1 O / 6 Mo + 3 Si / 3 Mo / 6 Mo + 3 Si, with 1.2, 1.3, 1.2, 1.3, 1.3, 1.2 and 1.3 Å between their mean heights. The plane there that the fewest bonds between the leads' atoms cross has 69% as many as in the lower crystal, counting a bond as fading from 2.81 to 3.14 Å.", "r²SCAN": 3.77, "PBEsol": 4.05, "RPBE": 3.09}, {"member": "about 7.5 O atoms per nm²", "note": "It has 7.0 per nm². From the bottom up, the repeat's layers of atoms around the O are 6 Mo + 3 Si / 3 Mo / 6 Mo + 3 Si / 4 O + 3 Mo / 6 Mo + 3 Si + 1 O / 3 Mo / 6 Mo + 3 Si / 3 Mo, with 1.3, 1.1, 1.5, 1.5, 1.2, 1.3 and 1.2 Å between their mean heights. The plane there that the fewest bonds between the leads' atoms cross has 44% as many as in the lower crystal, counting a bond as fading from 2.81 to 3.14 Å.", "r²SCAN": 2.26, "PBEsol": 2.5, "RPBE": 1.54}], "agreement": {"margin": 0.05, "all methods": {"on_each_member's_sign": {"agree": 2, "disagree": 0}, "on_each_pair's_order": {"agree": 1, "disagree": 0}}, "PBEsol against r²SCAN": {"on_each_member's_sign": {"agree": 2, "disagree": 0}, "on_each_pair's_order": {"agree": 1, "disagree": 0}, "mean_difference": 0.26, "mean_absolute_difference_as_percent_of_the_mean_size": 8.6, "mean_absolute_difference_in_changes_between_members_as_percent_of_their_mean_size": 2.6}, "RPBE against r²SCAN": {"on_each_member's_sign": {"agree": 2, "disagree": 0}, "on_each_pair's_order": {"agree": 1, "disagree": 0}, "mean_difference": -0.7, "mean_absolute_difference_as_percent_of_the_mean_size": 23.2, "mean_absolute_difference_in_changes_between_members_as_percent_of_their_mean_size": 2.6}}}]}